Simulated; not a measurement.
{"material": "amorphous Nb₂O₅", "defect": "interstitial F", "method": "These results are calculated by density functional theory, in the hybrid HSE06 unless a key names another functional. The film is modelled by 6 periodic cells, with no surface, which were chosen from 8 for a low energy and a wide gap. First the learned potential PET-MAD-S 1.6 quenched them from the melt at about 60 K/ps, with springs to keep hot anions from pairing. r²SCAN then aged each by keeping whichever of over 100 local disturbances lowered it, and r²SCAN+rVV10 relaxed it to zero stress. Plain r²SCAN then relaxed its atoms once more. Each site is a random hollow of a cell. The film only relaxes about the defect, and isn't melted or annealed with it, so an impurity that was there during growth may be bonded otherwise. The search can move the defect by a bond or more, and to another place at each charge. Our plane-wave PAW DFT code relaxed each charge at fixed volume and spin, first in r²SCAN (500 eV) from distorted starts and from the neighbouring charges' structures, and then in HSE06 (450 eV) from the best of those, at Γ. Spin–orbit coupling and zero-point motion are left out. Charged cells have Kumagai and Oba's correction, and vertical levels that of Gake et al., both in our own code, with the film's dielectric constants from perturbation theory in r²SCAN, at Γ in one to three of its cells.", "known_error": "In our tests, mostly on vacancies, H and main-group guests in oxides and nitrides, a site's thermodynamic level in HSE06 moved by 0.05 eV in VASP at the same structures (root mean square), by 0.2 in a cell four times as large, and by 0.2 with 60% more starts, which moved a mean of six sites by 0.1. Most hardly moved, and a few by 1 eV or more. Those starts moved HSE06's vertical levels by 0.4 eV, and formation energies in both HSE06 and r²SCAN by 0.2, apart from two sites in Si₃N₄. Where we compared them, HSE06's gaps of such cells lay from about 1.5 eV under measured ones (SiO₂ and AlN) to about 1 over (Nb₂O₅), so whether a level near an edge is in a real film's gap isn't settled.", "check_against_measurements": "In HSE06, eleven vertical levels in amorphous oxides were 0.9 eV from measured absorption, photoemission and detrapping energies (root mean square), which misses our bar of 0.6, though an absorption also has the attraction that these leave out. The error in a change was 1.2 eV, against 2.1 for predicting none. HSE06's thermodynamic levels in two silicate glasses failed against redox potentials in melts: under 80% of pairs were in order, and changes were worse than predicting none. A melt compensates each charge and these cells don't, and the errors follow the defect's charge, by about 1 eV for each unit.", "warnings": ["Some of these results are doubtful; see the notes after them."], "definitions": "A level is the Fermi level at which two relaxed charges are equal in energy, whatever barrier lies between them. A vertical level keeps the atoms of its first charge, and has no attraction between electron and hole. Each method's edges are its own highest filled and lowest empty levels of the same cell with nothing added. They can be tail states, and they and the film's own traps can lie on the miscoordinated atoms that a fast quench leaves. U is the level at which a charge gains an electron less that at which it loses one. It is given only at sites where every carrier is on or beside the defect, so its mean needn't be the difference of the mean levels. A carrier counts as spread if under about half of it lies in a sphere of 15 atoms' volume. So small a cell can't hold a shallow, hydrogen-like state. A state with no unpaired electron is spin-restricted. Each method has its own state of each charge, which is the lowest that it found, except that one with a spread carrier has to be 0.7 eV lower to count, and one with a carrier trapped elsewhere 0.5 eV. Charges that weren't tried can be lower, as the film itself can trap further carriers. A bond is any contact within 0.45 Å of the covalent radii's sum that no third atom bridges at over 80°. Formation energies have the Fermi level at the method's own valence edge, and exchange atoms with F₂ molecules. They leave out what the glass itself gained, where undoing the defect shows a gain. An atom's spin or share is that in its Voronoi cell.", "charges_tried": ["0", "−1"], "site": "6 of 6", "place_angstrom": [4.29, 3.81, 6.59], "the_host_cells_atoms_by_number_of_bonds_in_r2scan": {"Nb": {"5": 9, "6": 20, "7": 1}, "O": {"2": 53, "3": 22}}, "structure_before_relaxing_made_from_the_r2scan_host": {"lattice_angstrom": [[11.808, 0.078, 0.172], [0.081, 12.061, 0.189], [0.17, 0.193, 11.564]], "positions_angstrom": {"Nb1": [1.4, 2.1, 8.36], "Nb2": [10.5, 6.53, 1.92], "Nb3": [9.65, 1.28, 10.69], "Nb4": [4.35, 5.59, 1.29], "Nb5": [10.53, -0.18, 7.41], "Nb6": [2.66, 8.62, 11.53], "Nb7": [7.25, 11.59, 5.54], "Nb8": [3.78, 3.42, 11.04], "Nb9": [8.13, 6.07, 8.19], "Nb10": [0.38, 10.86, 0.09], "Nb11": [7.42, 11.78, 2.17], "Nb12": [10.66, 3.67, 7.76], "Nb13": [3.9, 12.07, 6.89], "Nb14": [3.47, 6.8, 9.14], "Nb15": [1.7, 10.19, 8.16], "Nb16": [0.68, 6.82, 7.58], "Nb17": [5.21, 10.24, 10.02], "Nb18": [7.76, 9.81, 8.14], "Nb19": [9.31, 5.23, 4.68], "Nb20": [3.85, 11.84, 0.8], "Nb21": [2.68, 10.87, 4.25], "Nb22": [6.18, 6.66, 3.49], "Nb23": [5.4, 8.5, 6.5], "Nb24": [10.26, 8.27, 10.38], "Nb25": [0.39, 8.08, 4.06], "Nb26": [10.78, 11.49, 3.69], "Nb27": [6.91, 3.83, 10.69], "Nb28": [8.99, 3.09, 1.9], "Nb29": [7.23, 8.33, 1.03], "Nb30": [9.76, 2.01, 5.07], "O31": [9.65, 0.31, 9.01], "O32": [8.76, 11.16, 7.08], "O33": [6.53, 8.37, 2.99], "O34": [4.56, 5.55, 3.13], "O35": [7.86, 4.0, 0.78], "O36": [9.3, 9.25, 8.92], "O37": [8.95, 4.15, 8.1], "O38": [3.13, 1.52, 7.48], "O39": [3.54, 11.09, 2.6], "O40": [8.52, 8.05, 11.17], "O41": [2.12, 8.45, 7.82], "O42": [8.92, 11.32, 3.78], "O43": [4.06, 8.52, 9.94], "O44": [11.63, 10.32, 7.73], "O45": [5.38, 2.93, 10.02], "O46": [1.07, 11.57, 3.88], "O47": [8.59, 12.14, 0.4], "O48": [10.52, 1.47, 3.41], "O49": [10.65, 0.1, 5.48], "O50": [1.2, 9.24, 1.0], "O51": [8.76, 3.35, 3.97], "O52": [7.39, 7.77, 7.79], "O53": [10.42, 3.85, 5.63], "O54": [1.55, 10.18, 10.07], "O55": [5.68, 9.51, 8.2], "O56": [1.85, -0.2, 0.31], "O57": [0.6, 7.28, 5.76], "O58": [7.88, 1.55, 2.22], "O59": [11.63, 7.89, 9.05], "O60": [11.06, 9.59, 4.28], "O61": [0.93, 3.16, 7.03], "O62": [9.0, 7.5, 2.02], "O63": [0.61, 0.41, 8.04], "O64": [2.15, 5.81, 8.1], "O65": [5.83, 7.07, 5.28], "O66": [11.31, 5.48, 7.65], "O67": [4.27, 9.58, 5.63], "O68": [11.33, 2.8, 9.3], "O69": [7.06, 9.7, 6.09], "O70": [6.43, 11.58, 3.91], "O71": [2.22, 11.02, 6.42], "O72": [6.16, 9.24, 11.4], "O73": [7.09, 10.8, 9.58], "O74": [10.04, 2.34, 0.6], "O75": [3.72, 12.33, 5.03], "O76": [10.76, 6.7, 0.09], "O77": [7.69, 5.64, 3.65], "O78": [3.58, 10.91, 8.48], "O79": [8.21, 2.59, 10.23], "O80": [10.92, 9.77, 11.18], "O81": [10.13, 4.73, 2.36], "O82": [9.44, 6.61, 9.2], "O83": [2.89, 4.44, 0.81], "O84": [3.63, 1.73, 0.57], "O85": [8.56, 5.84, 6.23], "O86": [6.29, 6.77, 12.87], "O87": [10.43, 6.61, 4.22], "O88": [5.85, 12.08, 6.72], "O89": [8.09, 1.23, 5.4], "O90": [7.86, 10.03, 1.57], "O91": [5.8, 11.97, 1.4], "O92": [12.19, 7.25, 2.57], "O93": [4.55, 7.18, 7.61], "O94": [3.89, 10.16, 11.7], "O95": [3.44, 7.24, 1.1], "O96": [5.35, 4.08, 0.52], "O97": [11.53, 12.59, 11.05], "O98": [1.99, 9.0, 4.07], "O99": [11.13, 11.21, 1.91], "O100": [4.16, 5.46, 10.14], "O101": [2.41, 2.93, 9.84], "O102": [6.97, 5.29, 9.54], "O103": [1.99, 7.28, 10.41], "O104": [4.86, 12.02, 10.57], "O105": [10.28, 1.85, 7.01], "F106": [4.29, 3.81, 6.59]}}, "gap_in_hse06_ev": 4.32, "gap_in_r2scan_ev": 3.23, "levels": [{"charges": "0/−1", "above_valence_edge_in_hse06_ev": 0.52, "below_conduction_edge_in_hse06_ev": 3.8, "above_valence_edge_in_r2scan_ev": -0.03, "notes_on_hse06": ["Here the spin changes on the atoms beside the F, and hardly on the F itself."]}], "vertical_levels": [{"from_charge": "0", "to_charge": "−1", "above_valence_edge_in_hse06_ev": 2.6, "below_conduction_edge_in_hse06_ev": 1.72}], "states_in_hse06": [{"charge": "0", "unpaired_electrons": 1, "carriers": "on or beside the defect", "lowest_of_the_charges_tried_at_fermi_levels": "below 0.52 eV", "formation_energy_in_hse06_ev": -0.48, "formation_energy_in_r2scan_ev": -0.96, "bonds_of_the_added_F": "Nb at 2.07, Nb at 2.29 Å", "atoms_with_most_spin": [{"atom": "O93", "spin": 0.8, "from_the_added_atom_angstrom": 2.5, "bonds": "Nb at 1.95, Nb at 2.10 Å"}, {"atom": "O55", "spin": 0.13, "from_the_added_atom_angstrom": 3.8, "bonds": "Nb at 2.00, Nb at 2.06, Nb at 2.17 Å"}], "other_minima": [{"uncorrected_energy_over_this_in_hse06_ev": -0.47, "unpaired_electrons": 1, "carriers": "some trapped elsewhere in the film"}], "unpaired_electrons_tried_in_either_method": [1], "starts": {"HSE06": 2, "r²SCAN": 31}, "largest_force_ev_per_angstrom": 0.043, "relaxed_positions_of_atoms_that_moved_over_0.15_angstrom": {"Nb2": [10.37, 6.53, 2.08], "Nb4": [4.15, 5.49, 1.14], "Nb6": [2.53, 8.53, 11.15], "Nb7": [7.34, 11.71, 5.49], "Nb8": [3.83, 3.25, 11.03], "Nb9": [7.93, 6.07, 8.35], "Nb10": [0.24, 10.71, 0.09], "Nb12": [10.75, 3.83, 7.83], "Nb14": [3.89, 6.58, 8.98], "Nb15": [1.65, 10.43, 8.08], "Nb16": [0.95, 6.94, 7.83], "Nb17": [5.23, 10.14, 9.9], "Nb19": [8.92, 5.2, 4.85], "Nb20": [3.75, 11.64, 0.72], "Nb21": [2.69, 11.02, 4.21], "Nb22": [5.89, 6.62, 3.41], "Nb23": [5.47, 8.81, 6.13], "Nb25": [0.4, 8.22, 4.36], "Nb27": [6.96, 3.76, 10.93], "Nb28": [9.11, 2.95, 2.0], "O33": [6.35, 8.32, 2.99], "O34": [4.24, 5.64, 2.99], "O35": [7.87, 3.85, 0.99], "O37": [9.08, 4.31, 8.3], "O41": [1.87, 8.73, 7.56], "O43": [4.3, 8.29, 9.78], "O44": [11.55, 10.45, 7.7], "O49": [10.71, 0.26, 5.48], "O50": [1.11, 8.92, 0.73], "O53": [10.27, 3.97, 5.79], "O55": [5.65, 9.61, 7.95], "O56": [1.82, -0.45, 0.3], "O57": [0.45, 7.27, 5.98], "O60": [11.08, 9.74, 4.53], "O62": [8.76, 7.3, 2.05], "O64": [2.63, 5.92, 7.76], "O65": [5.41, 7.18, 5.17], "O66": [11.65, 5.48, 8.0], "O67": [4.37, 9.94, 5.34], "O68": [11.49, 2.84, 9.27], "O69": [7.2, 9.75, 5.93], "O71": [2.25, 11.16, 6.31], "O73": [7.07, 10.65, 9.52], "O75": [3.71, 12.5, 4.93], "O76": [10.73, 6.86, 0.26], "O77": [7.31, 5.53, 3.8], "O81": [10.18, 4.7, 2.2], "O82": [9.32, 6.72, 9.17], "O83": [2.83, 4.19, 0.83], "O84": [3.58, 1.5, 0.46], "O85": [8.16, 5.69, 6.43], "O86": [6.11, 6.75, 12.88], "O87": [9.99, 6.51, 4.31], "O90": [7.79, 9.94, 1.7], "O92": [11.94, 7.36, 2.94], "O93": [4.31, 7.82, 7.35], "O94": [3.77, 9.97, 11.48], "O95": [3.18, 7.04, 0.7], "O96": [5.3, 3.96, 0.65], "O98": [1.98, 9.11, 4.23], "O100": [4.15, 5.37, 10.34], "O101": [2.53, 2.92, 9.73], "O102": [7.22, 5.29, 10.02], "O103": [2.09, 7.21, 9.76], "O104": [4.88, 11.84, 10.54], "F106": [5.66, 5.85, 8.18]}}, {"charge": "−1", "unpaired_electrons": 0, "lowest_of_the_charges_tried_at_fermi_levels": "above 0.52 eV", "formation_energy_in_hse06_ev": 0.04, "formation_energy_in_r2scan_ev": -0.99, "correction_included_in_hse06_ev": 0.02, "bonds_of_the_added_F": "Nb at 1.90 Å", "other_minima": [{"uncorrected_energy_over_this_in_hse06_ev": 0.4, "unpaired_electrons": 0}], "unpaired_electrons_tried_in_either_method": [0], "starts": {"HSE06": 2, "r²SCAN": 17}, "largest_force_ev_per_angstrom": 0.035, "relaxed_positions_of_atoms_that_moved_over_0.15_angstrom": {"Nb9": [7.96, 6.0, 8.05], "Nb10": [0.12, 10.59, 0.0], "Nb20": [3.62, 11.84, 0.75], "Nb24": [10.12, 7.96, 10.27], "O39": [3.43, 11.21, 2.59], "O65": [5.71, 7.16, 5.23], "O80": [10.86, 9.63, 11.14], "O85": [8.74, 5.91, 6.23], "O102": [7.21, 5.35, 9.82], "F106": [6.44, 5.07, 7.41]}}], "notes_on_the_results": {"warnings": ["A later check found that this learned potential's quench tends to leave Nb₂O₅ too open. We haven't tested how that affects the defects."]}}